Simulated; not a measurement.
{"film": "amorphous In–Ga oxide (In:Ga = 1:2)", "defect": "one added F", "series": "Added F atoms in amorphous In–Ga oxide (In:Ga = 1:2), from site to site", "method": "Plane-wave PAW DFT in our DFT code, at the one k-point (¼, ¼, ¼) and at the film's own fixed lattice. r²SCAN found the structures, with the middle of a smooth cutoff at 330 eV in the searches and then at 540 eV. HSE06, DD-PBE0 and HISS are single points at those structures, at 510 eV. DD-PBE0 has 1/ε∞ = 0.284 of exact exchange, by the film's calculated ε∞, and HISS is a double range-separated hybrid. An even number of electrons was relaxed without spin, and then tested for a lower magnetic state in r²SCAN, but not in the hybrids. \"HSE06, relaxed\" is no single point, but has each structure converged again in HSE06. At each charge DFT relaxed starting structures about the site. Where a first round of those gave a form of the wanted sort, with an even number of electrons, a learned potential proposed more. The lowest form of that sort was taken, which needn't be the lowest in the cell. Where hops were searched, it then settled, step by step, into any lower minimum that it reaches with its charge kept, either over less than 0.2 eV or, if that minimum is no hop away, by a way no higher than its lowest hop. The film wasn't annealed about it. Only the ion F⁻ was searched, between the film's atoms or in the place of an O that it pushes out. The first starts lay within about 3.5 Å of the chosen O, and were followed wherever they relaxed to. A formation energy has the Fermi level at the same method's conduction edge, counts F from ½F₂ at rest, and has Kumagai and Oba's correction for a charge's images. The edges are from a 2×2×2 mesh through Γ. Electrons that spread over more than a quarter of the atoms are the band's, and give no value. Atoms' charges and spins, lengths and harmonic wavenumbers are r²SCAN's, the last with all but the defect's own atoms held. A free energy adds the ideal gases, those atoms' modes and an O₂'s spin states, less the chosen O's three modes for each O of the film that those atoms include or replace, and no other change in the film's vibrations or edges. To see whether the glass itself had relaxed, each of r²SCAN's forms was undone and relaxed, which can miss a gain. A form one hop away wasn't, and may include one. It's the end of a hop that was recorded, and others may end lower. In, Ga and Zn count as bonded to O, F or N within 2.65, 2.35 and 2.5 Å, and to Cl within 0.35 more. Two anions are bonded within 2.1 Å, or 2.3 with Cl. A metal's count of O leaves out an added O₂. Its bond to O is broken or made if it passes that length by 0.15 Å on both sides. Coordinates are in Å from the middle of the defect's anions, or from the O that has most of a lone hole, as are a form's distances to the chosen site and to other forms. The film's change leaves out any atom that is added or taken out, with its bonds.", "film's_making": "The film is modelled by 8 cubic, periodic and stoichiometric cells of 180 atoms, with no surface and no hydrogen of their own. A learned potential cooled each from a melt, at 10 K/ps from 1,900 to 700 K, at no pressure. r²SCAN relaxed the cells to zero pressure, though a cube keeps a shear stress of about 1 GPa, and aged them: it put a vacancy (neutral, and +2) or a proton at each O, or a hydride beside each metal atom, relaxed, undid that and relaxed again, and kept any form that was over 0.04 eV lower with no O–O or metal–metal bond. A wider search can still find lower ones. A sputtered or ALD film isn't made so, and its structure may differ.", "known_errors": "At 30 sites of ten such defects in three compositions, r²SCAN's search was repeated with up to twice the starts and other random shakes. Of their 55 forms, 51 kept their energy within 0.05 eV. The other four differed by 0.3 to 0.5 eV (20 to 35% of r²SCAN's mean gap), two each way, so a search can miss a lower form. In cells four times as large, relaxed again in r²SCAN at the lower cutoff and with no new search, 55 formation energies moved by 0.13 eV, and 39 levels by 0.12 (root mean squares; both about 9% of that gap). Those of charged added O, of two holes and of two trapped electrons moved by up to 0.5. At the same structures, 16 r²SCAN levels differed in VASP by 0.04 eV, and 47 formation energies by 0.08 (root mean squares; 3 and 6% of that gap).", "lab_check": "No energy or level of this defect in an amorphous film was compared with a measurement, so those and their trends with composition are unchecked. In crystals, the enthalpies of making ZnF₂ and GaF₃ from their metals' oxides and F₂, with O₂ given off, were compared with measured ones, at 298 K and with r²SCAN's harmonic modes. HSE06's were 2.5% off (0.05 eV for each F; a root mean square), within our bar of 0.2 eV, r²SCAN's and DD-PBE0's 3%, and HISS's 6%. HSE06's gap of amorphous InGaZnO₄ is 21% under measured ones, and DD-PBE0's and HISS's are 8 to 9% over.", "cell": {"atoms": "In24 Ga48 O108", "side_Å": 13.18, "film's_density_g/cm³": 5.82}, "site": "cell 8, site 95, an O that was chosen at random, apart from its cell's others", "cell's_gap_eV": {"r²SCAN": 1.74, "HSE06": 2.8, "DD-PBE0": 3.84, "HISS": 3.78, "HSE06, relaxed": 2.84}, "calculated_static_permittivity_in_the_correction": 12.8, "charges": [{"charge": "−1", "starting_structures": "45", "it_is": "a fluoride ion", "its_anions": [{"atom": "F", "its_metals_(and_how_many_O_each_has)": "Ga at 2.01 Å (4 O), Ga at 2.05 Å (4 O)", "Bader_charge_e": -0.81}], "from_the_chosen_site_Å": 5.1, "film's_change": {"furthest_move": "O by 0.32 Å"}, "atoms_within_3.5_Å_xyz": "F 0.00 0.00 0.00; Ga -0.64 1.02 1.61; Ga 1.28 1.40 -0.77; O 0.81 2.08 0.94; Ga -0.63 -2.07 1.15; O -0.95 -0.71 2.32; O -1.85 -1.94 -0.23; O 2.24 -0.03 -1.54; O 0.21 1.75 -2.21; O -2.36 1.27 0.89; O 1.11 -2.57 0.83; In -3.14 -0.25 -0.32; In 2.04 -2.30 -1.13; O 0.48 -2.15 -2.45; O -2.55 0.07 -2.33", "its_own_atoms'_wavenumbers_cm⁻¹": [373, 337, 180], "formation_energy_eV": {"r²SCAN": -3.33, "HSE06": -3.25, "DD-PBE0": -3.72, "HISS": -3.78, "HSE06, relaxed": -3.27}, "of_which_the_images'_correction_in_r²SCAN_eV": 0.11, "to_add_for_a_free_energy_eV": {"against": "1 bar of F₂", "100 °C": 0.33, "250 °C": 0.45}}], "note_on_the_runs": "A run of rough relaxations has up to four, with the time of all and the steps of the longest.", "run_times": ["rough r²SCAN relaxations of a search, in our DFT code, 13 runs (180 to 181 atoms): 77 to 1,370 s each on 4 vCPUs (AMD EPYC, Intel Xeon).", "relaxations with a learned potential, and not DFT (181 atoms): 9 s on one shared H100.", "r²SCAN relaxation and single point, in our DFT code, 2 runs (180 to 181 atoms): 239 to 244 s each on 8 vCPUs (AMD EPYC).", "single points in HSE06, DD-PBE0, HISS, with the search for lower states, in our DFT code (181 atoms): 67 s on one H100.", "HSE06 relaxation and single point, in our DFT code (181 atoms): 27 s on one H100.", "r²SCAN force constants by finite differences, in our DFT code, 2 runs (180 to 181 atoms): 203 to 354 s each on 8 vCPUs (AMD EPYC, Intel Xeon).", "the molecule F₂ in each method, with its modes, in our DFT code (2 atoms): 392 s on 8 vCPUs (Intel Xeon).", "rough r²SCAN relaxations of a search, in our DFT code (180 atoms): 70 s on 8 vCPUs (AMD EPYC).", "single points in HSE06, DD-PBE0, HISS, with the search for lower states, in our DFT code (180 atoms): 38 s on one H200.", "HSE06 relaxation and single point, in our DFT code (180 atoms): 19 s on one H200.", "single points in r²SCAN, HSE06, DD-PBE0, HISS, with the search for lower states, in our DFT code (180 atoms): 131 s on one H200.", "single points in HSE06, with the search for lower states, in our DFT code (180 atoms): 2,797 s on 32 vCPUs (Intel Xeon)."]}